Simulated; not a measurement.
{"formula": "Sc4ZnC2Sb", "space_group": "P-6m2", "property": "electric field gradients and quadrupole couplings", "method": {"name": "r²SCAN", "program": "dft", "known_error": "In our tests on 74 crystals, none a known magnet or with a U, 83 quadrupole couplings lay typically 10% from the measured ones, but small ones can be far off, and in four salts with nearly degenerate d orbitals Fe's Mössbauer splittings were mostly 1.6 to 3 times too large."}, "notes": ["The gradients are for atoms at rest. Vzz is the tensor's principal value of largest size. A coupling is the size of eQVzz/h, for the isotope's tabulated quadrupole moment Q (Stone, IAEA, INDC(NDS)-0833, 2021). A site's number counts its element's sites in the structure's order.", "Spin–orbit coupling is left out, which can move the gradients at and beside Sb. In our tests it moved some heavy elements' by next to nothing, and Bi's in Bi₂Se₃ by over half.", "The gradients are those of the magnetic state, whose order, uneven filling of the orbitals or slight distortion can give a site a gradient or an asymmetry that the structure's symmetry forbids. Where it makes a site's atoms differ, the largest is given. An NQR line leaves out the hyperfine field of that order, which would split it.", "The remaining notes are on the crystal's structure and ground state.", "r²SCAN can give a metal moments that are too large, or that the real one lacks, and can choose the wrong order."], "caution": "Some of these results are doubtful; see the notes after them.", "values": {"sites": {"Sc1": {"Vzz_1e21_V_per_m2": 1.52, "asymmetry": 0.0, "isotope": "45Sc", "quadrupole_coupling_size_MHz": 8.1, "highest_NQR_line_MHz": 1.74}, "Sc2": {"Vzz_1e21_V_per_m2": 1.35, "asymmetry": 0.0, "isotope": "45Sc", "quadrupole_coupling_size_MHz": 7.19, "highest_NQR_line_MHz": 1.54}, "Zn": {"Vzz_1e21_V_per_m2": -3.36, "asymmetry": 0.0, "isotope": "67Zn", "quadrupole_coupling_size_MHz": 9.92, "highest_NQR_line_MHz": 2.98}, "C": {"Vzz_1e21_V_per_m2": 0.5, "asymmetry": 0.0}, "Sb": {"Vzz_1e21_V_per_m2": -34.5, "asymmetry": 0.0, "Vzz_axis": "along c", "isotope": "121Sb", "quadrupole_coupling_size_MHz": 453, "highest_NQR_line_MHz": 136}}}, "structure": {"cell": {"a": 3.384, "c": 14.125}, "sites": [["Sc", "2g", 0, 0, 0.3312], ["Sc", "2h", "1/3", "2/3", 0.1605], ["Zn", "1a", 0, 0, 0], ["C", "2i", "2/3", "1/3", 0.2474], ["Sb", "1d", "1/3", "2/3", 0.5]], "relaxed_in": "r²SCAN", "starting_structure": "a calculated one from the Open Quantum Materials Database"}, "ground_state": {"method": "r²SCAN", "program": "dft", "energy_above_hull_meV_per_atom": 99, "magnetic_order": "ferromagnetic", "kind_of_order_is_decided_in_this_method": false}, "notes_on_the_results": {"notes": ["By Löwdin's projections, Sb's p orbital along the axis of Vzz holds 1.47 electrons, and the two across it 1.10 each on average. These counts move charge from anions to cations, so they compare only between sites with like neighbours, and to about 0.03 electron. In our tests such counts followed large changes of a gradient, but not always those of about 10%.", "At Sc1, Sc2, Zn and C, a coarser mesh of k-points may change the gradient by up to a quarter, or by 0.04 × 10²¹ V/m² where it is small.", "The remaining notes are on the crystal's structure and ground state.", "The magnetic order is undecided, since the lowest states are too close to rank with confidence."]}, "run_times": {"this_property": ["r²SCAN single point with electric field gradients, 2 runs (8 atoms, spin-polarised): 19 s (1,805 k-points) and 51 s (3,456 k-points) on 16 vCPUs (AMD EPYC).", "r²SCAN single point (8 atoms, 900 k-points, spin-polarised): 2.2 min on 4 vCPUs (Intel Xeon).", "Together these used 28 vCPU-minutes."]}}